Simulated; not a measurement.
{"formula": "V3S4", "space_group": "C2/m", "property": "vacancy", "of": {"defect": "S vacancy", "site": ["S", "4i", 0.1165, 0, 0.4458], "charge": 0}, "method": {"name": "r²SCAN supercell, relaxed in a fixed cell", "program": "dft", "known_error": "In 25 pure metals the vacancy's energy was 0.3 eV from the measured one on average and up to 1.1 eV off; no alloy or metallic compound was checked, and of magnetic compounds only two oxides, whose O vacancies were 0.3 and 0.9 eV too high."}, "notes": ["It is in an antiferromagnetic supercell of 70 atoms that repeats every 10.6 Å.", "In the compound the chemical potential of S is at most its element's, and wherever it is lower, the vacancy costs less by as much.", "An element's sites are numbered in the order in which the structure lists them.", "The remaining notes are on the crystal's structure and ground state.", "r²SCAN can give a metal moments that are too large, or that the real one lacks, and can choose the wrong order.", "r²SCAN's large moments on V made several metals' volumes over 5% too large in our tests."], "caution": "The crystal's structure or ground state is in some doubt; see the notes after the results.", "values": {"formation_energy_with_its_atom_put_in_its_element_eV": 3.66, "the_same_with_no_atom_moved_eV": 3.87, "element_as": "orthorhombic S₈ (space group Fddd)", "change_of_net_moment_muB": 1.9}, "structure": {"cell": {"a": 12.697, "b": 3.401, "c": 6.013, "beta": 116.42}, "sites": [["V", "2a", 0, 0, 0], ["V", "4i", 0.2596, 0, 0.2921], ["S", "4i", 0.1165, 0, 0.4458], ["S", "4i", 0.3645, 0, 0.0232]], "relaxed_in": "r²SCAN", "starting_structure": "a measured one from the Crystallography Open Database"}, "ground_state": {"method": "r²SCAN", "program": "dft", "energy_above_hull_meV_per_atom": 0, "magnetic_order": "antiferromagnetic"}, "notes_on_the_results": {"notes": ["Of the sites that DFT relaxed, the cheapest is S1.", "Relaxing moves the nearest atoms: 4 V by 0.11 Å outwards on average.", "A learned potential (PET-OMat) gave DFT its first guesses, and found no other low minimum by pushing the atoms around this vacancy. Also relaxed: S2, 0.04 eV higher (its largest move is V's 0.13 Å).", "The remaining notes are on the crystal's structure and ground state.", "Its volume ends 6% larger than in the measured structure from which it began, which is beyond the usual error.", "In its magnetic order, a distortion strains the crystal by up to 1.0% and shifts atoms by up to 0.02 Å, which is averaged out in the structure that is given.", "The ground state's bands, in r²SCAN, touch or overlap only slightly, and that functional can close a real gap."]}, "run_times": {"this_property": ["The learned potential PET-OMat, relaxations of a supercell with a vacancy (69 atoms, 2 defect positions): 47 s on 16 vCPUs (Intel Xeon).", "r²SCAN relaxation in a fixed cell, 3 runs (18 k-points, spin-polarised): from 8.9 min (70 atoms, 4 steps) to 58 min (69 atoms, 7 steps) on 16 vCPUs, summing to 96 min.", "r²SCAN single point, 4 runs (spin-polarised): from 9 s (14 atoms, 90 k-points) to 8.1 min (69 atoms, 18 k-points) on 16 vCPUs (AMD EPYC), summing to 13 min.", "r²SCAN single point, 2 runs (69 atoms, 150 k-points, spin-polarised): 31 to 33 min each on 32 vCPUs (AMD EPYC).", "Together these used 64 vCPU-hours.", "Its runs, timed or not, include those on the perfect crystal, but not any shared ones behind its element's energy."]}}